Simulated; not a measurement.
{"formula": "Y2CoIr3Ge4", "space_group": "P-4m2", "property": "relaxed structure and formation energy", "method": {"name": "r²SCAN", "program": "dft", "known_error": "On magnetic metals in our tests, it missed measured formation enthalpies by 0.08 eV per atom and volumes by 2% on average. Its competing phases and elements may have used any of our builds. Put on one zero, their energies agreed within 0.13 meV per atom in nine of ten, but about one magnetic run in fifty ended in another state."}, "notes": ["A learned potential took the relaxation's first steps, and DFT finished it. No distortion of lower symmetry was looked for, except any that an order of spins or orbitals brings, so the crystal may be unstable against one.", "The values with spin–orbit coupling rest on a further run, with no atom moved and the spins started along c. All the others leave it out.", "The hull is built from a list of measured and predicted phases of these elements, in the same method. Most of those were relaxed by a learned potential and then loosely by DFT, which in a few left the potential's cell as it was.", "In our tests the cohesive energies of 22 transition metals missed by 0.4 eV per atom on average, and a compound carries its elements' errors in proportion.", "The states at the Fermi level are averaged over about 0.1 eV.", "A label such as Ir1 counts that element's sites, in the structure's order.", "The formation energy is relative to hcp Y (ferromagnetic in r²SCAN, unlike the real metal; the moments lower that metal by about 40 meV per Y atom), ferromagnetic fcc Co (lower in r²SCAN than its usual form), fcc Ir and diamond Ge.", "Our list of phases has no other structure of this formula, so none was compared.", "r²SCAN puts the magnetic metals Cr, Fe and Co too low in energy beside many of their compounds, so one that has been made can seem unstable, most of all where that element is among its competing phases. In our tests, the formation energies of CoSb, Co₂P, Zr₂Co, HfCo₂, FeGe, FeSi and Cr₃Si lay about 0.1 to 0.2 eV per atom above measured ones, but those of Pt's alloys with Cr or Fe (CrPt₃, FePt, FePt₃ and Fe₃Pt) lay about as far below."], "caution": "Some of these results are doubtful; see the notes after them.", "values": {"formation_energy_eV_per_atom": -0.729, "energy_above_hull_meV_per_atom": 53, "cohesive_energy_eV_per_atom": 5.71, "band_gap_eV": 0.0, "states_at_fermi_level_per_eV_per_atom": 0.54, "unenhanced_sommerfeld_coefficient_mJ_per_K2_per_mol_of_atoms": 1.28, "density_g_per_cm3": 10.54, "volume_Å3_per_atom": 17.4, "magnetic_order": "antiferromagnetic", "kind_of_order_is_decided_in_this_method": true, "net_moment_μB_per_formula_unit": 0.0, "formation_energy_with_spin_orbit_eV_per_atom": -0.722, "band_gap_with_spin_orbit_eV": 0.0, "states_at_fermi_level_with_spin_orbit_per_eV_per_atom": 0.54, "dimensions_of_bonding": 3, "is_polar": false, "nearest_neighbours_Å": {"Ir–Ge": 2.42, "Co–Ge": 2.44, "Y–Ir": 3.17}, "neighbours": {"Y": "6 Ir (4 at 3.17 and 2 at 3.26 Å), 8 Ge (4 at 3.18 and 4 at 3.28 Å) and 2 Co at 3.26 Å [1 more Ge at 3.80 Å]", "Co": "4 Ge at 2.44 Å, 4 Ir at 2.93 Å and 4 Y at 3.26 Å", "Ir1": "4 Ge at 2.44 Å, 4 Co at 2.93 Å and 4 Y at 3.26 Å", "Ir2": "5 Ge (1 at 2.42 and 4 at 2.47 Å) and 4 Y at 3.17 Å", "Ge1 and Ge2": "4 Ir at 2.47 Å, 4 Ge at 2.93 Å and 4 Y at 3.28 Å [distorted cuboctahedron]", "Ge3": "3 Ir (1 at 2.42 and 2 at 2.44 Å), 2 Co at 2.44 Å and 4 Y at 3.18 Å [1 more Y at 3.80 Å]"}, "shortest_distances_of_other_pairs_Å": {"Ir–Ir": 3.97}, "lowest_mixture_of_other_formulas": [{"formula": "Y4Ir7Ge6", "space_group": "Im-3m", "share_of_atoms": 0.637, "formation_energy_eV_per_atom": -0.942, "structure_is_by_analogy": true}, {"formula": "CoGe", "space_group": "Pnma", "share_of_atoms": 0.15, "formation_energy_eV_per_atom": -0.104, "structure_is_by_analogy": true}, {"formula": "YIrGe2", "space_group": "Immm", "share_of_atoms": 0.15, "formation_energy_eV_per_atom": -0.875, "structure_is_from": "the Materials Project"}, {"formula": "YCo2Ge2", "space_group": "I4/mmm", "share_of_atoms": 0.062, "formation_energy_eV_per_atom": -0.557, "structure_is_from": "the Materials Project"}], "energy_above_that_mixture_meV_per_atom": 53}, "structure": {"cell": {"a": 4.15, "c": 10.102}, "sites": [["Y", "2g", 0, 0.5, 0.2483], ["Co", "1a", 0, 0, 0], ["Ir", "1b", 0.5, 0.5, 0], ["Ir", "2g", 0, 0.5, 0.6323], ["Ge", "1c", 0.5, 0.5, 0.5], ["Ge", "1d", 0, 0, 0.5], ["Ge", "2g", 0, 0.5, 0.8723]], "relaxed_in": "r²SCAN", "before_relaxation": {"source": "a calculated one from the Alexandria database", "space_group": "P-4m2", "cell": {"a": 4.173, "c": 10.193}, "sites": [["Y", "2g", 0, 0.5, 0.2487], ["Co", "1a", 0, 0, 0], ["Ir", "1b", 0.5, 0.5, 0], ["Ir", "2g", 0, 0.5, 0.6328], ["Ge", "1c", 0.5, 0.5, 0.5], ["Ge", "1d", 0, 0, 0.5], ["Ge", "2g", 0, 0.5, 0.8724]]}}, "notes_on_the_results": {"notes": ["Only some starts reach its moments, and DFT often gives such a metal moments that the real one lacks, so this one's may not be real."]}, "run_times": {"relaxation_and_ground_state": ["The learned potential PET-OMat, first guess at the structure, which DFT may not use (10 atoms): 10 s on 4 vCPUs (AMD EPYC).", "r²SCAN single point, 12 runs: from 8 s (10 atoms, 196 k-points, light settings) to 2.0 min (20 atoms, 98 k-points, spin-polarised, light settings) on 4 vCPUs, summing to 7.7 min.", "r²SCAN single point, 6 runs (spin-polarised): from 21 s (20 atoms, 108 k-points, light settings) to 1.8 min (40 atoms, 144 k-points) on 16 vCPUs (AMD EPYC), summing to 4.8 min.", "r²SCAN relaxation, 5 runs: from 8 s (10 atoms, 256 k-points, 5 steps) to 2.0 min (40 atoms, 60 k-points, spin-polarised, 5 steps) on 16 vCPUs (AMD EPYC), summing to 3.3 min.", "r²SCAN single point with band energies (40 atoms, 144 k-points, bands at 77 k-points, spin-polarised): 4.3 min on 16 vCPUs (AMD EPYC).", "r²SCAN single point with density of states (40 atoms, 35 k-points, 280-point k-mesh for the density of states, spin-polarised): 1.8 min on 16 vCPUs (AMD EPYC).", "r²SCAN+SOC single point with density of states (40 atoms, 35 k-points, 280-point k-mesh for the density of states): 4.3 min on 16 vCPUs (AMD EPYC).", "Together these used 5.5 vCPU-hours."]}}